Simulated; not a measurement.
{"formula": "CaInAs", "space_group": "P4/nmm", "property": "band gap", "method": {"name": "HSE06, without phonons or spin–orbit coupling, but for the values that name the coupling", "program": "dft", "known_error": "In our tests HSE06 closed several narrow gaps, of up to 0.3 eV, and an optical one of 0.75 eV. A zero can also be false where the real crystal has a lower symmetry."}, "structure": {"origin_choice": 2, "cell": {"a": 4.184, "c": 9.183}, "sites": [["Ca", "2c", 0.25, 0.25, 0.1583], ["In", "2c", 0.25, 0.25, 0.5586], ["As", "2c", 0.25, 0.25, 0.8356]], "relaxed_in": "r²SCAN+rVV10", "starting_structure": "a calculated one from the Alexandria database"}, "values": {"band_gap_eV": 0.0, "band_gap_with_spin_orbit_eV": 0.0}, "ground_state": {"method": "r²SCAN+rVV10", "program": "dft", "energy_above_hull_meV_per_atom": 57, "band_gap_eV": 0.0, "magnetic_order": "none"}, "notes_on_the_results": {"notes": ["When HSE06 is made self-consistent with spin–orbit coupling, there is still no gap."]}, "run_times": {"this_property": ["HSE06 single point with band energies (6 atoms, 147 k-points, bands at 5 k-points): 17 s on 16 vCPUs (AMD EPYC).", "r²SCAN+SOC single point with band energies (6 atoms, 192 k-points, with a search for the band edges over many further k-points): 11 s on 16 vCPUs (AMD EPYC).", "HSE06+SOC single point with band energies (6 atoms, 147 k-points, bands at 4 k-points): 2.1 min on 16 vCPUs (AMD EPYC).", "r²SCAN single point, 2 runs (6 atoms): 5 s (64 k-points) and 12 s (576 k-points) on 4 vCPUs (AMD EPYC).", "r²SCAN single point with band energies (6 atoms, 294 k-points, bands at 144 k-points): 15 s on 4 vCPUs (AMD EPYC).", "Together these used 43 vCPU-minutes."]}}